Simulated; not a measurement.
{"material": "amorphous SiO₂/largely crystalline HfO₂ with an oxide layer of 75% Rb and 25% Ge", "family": "dipole layers between amorphous silica and largely crystalline hafnia", "design": {"dopant": "Rb", "codopant": "Ge", "share": 25}, "added_cations_1e14_per_cm2": {"Ge": 1.81, "Rb": 5.44}, "method": "Learned potentials made this structure. NEP89 quenched the two films, and PET-MAD relaxed them, and then, with every mass set to 25 u, melted the middle of the stack at 5000 K, held it at 3200 K for 4.5 ps, cooled it to 1400 K in 9 ps and then to 100 K, and relaxed it. r²SCAN at 500 eV (PAW, Γ point, dipole correction) then relaxed it for up to 12 steps, towards 0.12 eV/Å. Atoms tagged 0 stayed where the potentials put them, and those tagged 2 moved as one body. The undoped stacks' and crystalline oxides' values were calculated beforehand in the DFT code, with the same PAW files. A threshold shift is the vacuum step of a blank, which is the same stack with a layer of HfO₂, less this stack's.", "check_against_measurements": "This method missed its check: for six elements, differences between mean shifts were 0.32 V off, where 0.25 was allowed and predicting no change gives 0.44. That supports a large change's direction, and not its size. The other quantities are unchecked. No measured shift was compared for Ge. No measured shift was compared for Rb.", "limits": "There is no silicon channel, gate metal or fixed charge, and the layer was put at the interface by hand. The potentials have no explicit long-range electrostatics. PET-MAD's energies favour large dipoles more than r²SCAN's do, so it probably exaggerates differences between layers. The slab's free faces can set its gap. The melt's height is fixed by an assumed volume for each oxide, which the added thickness mostly repeats.", "note": "This is one small glass. Its step scatters from glass to glass by 0.6 to 1.2 V, depending on the layer, so only the mean of many is a prediction. A state's shares are as the DFT code divides it among the atoms, and another division would give other shares.", "zero_of_the_shifts": "The blank only adds HfO₂ to HfO₂, which should shift nothing, yet its vacuum step lies 0.26 ± 0.05 V from that of the stack with no layer, for an unknown cause. So the zero of these shifts is unsure by about that much, and those from the blank were mostly more negative than the measured ones.", "threshold_shift_of_all_cells_V": {"mean": -1.638, "standard_error": 0.102, "cells": 123, "mean_from_the_stack_with_no_layer": -1.373}, "r2SCAN": {"vacuum_step_hafnia_less_silica_eV": 0.361, "slab_gap_eV": 3.74, "highest_filled_state_shares": {"O": 0.95, "Si": 0.0, "Hf": 0.05, "Rb": 0.0, "Ge": 0.0}, "lowest_empty_state_shares": {"O": 0.68, "Si": 0.27, "Hf": 0.0, "Rb": 0.05, "Ge": 0.0}, "threshold_shift_V": -2.186, "largest_force_left_eV_per_angstrom": 1.803, "dopants": {"Ge": {"effective_coordination_number": 4.75, "oxygen_bond_angstrom": 1.837, "share_of_its_oxygens_on_Si": 0.0, "share_of_its_oxygens_on_Hf": 1.0}, "Rb": {"effective_coordination_number": 5.76, "oxygen_bond_angstrom": 2.89, "share_of_its_oxygens_on_Si": 0.6, "share_of_its_oxygens_on_Hf": 0.5}}, "Si_O_Si_bridges": 46, "oxygens_on_one_Si": 5, "O_O_bonds": 0}, "structure_from_the_learned_potentials": {"cell_angstrom": [10.5, 10.5, 29.0], "elements": "O Si O O O O O O Si Si O O O Si O O O Si O O Si O O O Si Si O Si Si Si Si O O O O O O Si Si O Si O Si O O O O O Si Si O O O Si O O O Si O O Si O Si O O Si Si O O O O O Hf O O O Hf O O O O O O O O O Hf O Hf O O O O O O O Hf O O O O O Hf O Hf O O O Hf O Hf Hf Hf O O O Hf O Hf Hf O O O Hf Hf O Hf O Hf O O Hf O O O Hf O Hf Hf Hf O Hf O O Rb O O Rb Rb O O O O Rb O Ge Rb Rb Ge", "tags": "110000110001111101010001101100011000100010010101110001001001010101101000212111222211222212122122111221111212222212121111211221222122111112122111111111111111111", "positions_angstrom": [[0.728, 2.424, 10.222], [0.82, 1.119, 9.263], [7.84, 9.416, 5.647], [8.157, 5.403, 7.437], [1.144, 0.239, 5.894], [3.814, 4.537, 5.635], [7.217, 9.029, 10.027], [6.903, 0.998, 9.612], [5.002, 1.686, 6.17], [2.759, 5.348, 6.597], [5.724, 2.92, 5.424], [3.163, 9.55, 12.142], [4.803, 10.08, 10.198], [4.75, 9.968, 11.87], [7.843, 4.957, 12.65], [5.935, 6.516, 14.298], [7.448, 3.324, 8.945], [8.547, 5.757, 11.414], [1.737, 1.59, 8.016], [5.679, 8.602, 12.154], [8.158, 5.497, 5.809], [0.932, 2.723, 5.696], [3.029, 6.828, 6.016], [9.038, 4.984, 9.989], [9.864, 8.356, 11.751], [9.995, 9.21, 8.7], [9.955, 8.484, 10.127], [1.55, 2.845, 11.633], [6.322, 9.556, 6.213], [4.019, 7.942, 6.632], [8.679, 4.283, 8.487], [4.826, 5.455, 10.074], [7.331, 6.758, 11.024], [1.177, 5.092, 6.496], [6.14, 9.698, 7.831], [0.122, 8.522, 5.651], [1.23, 2.309, 19.331], [4.744, 5.787, 8.494], [5.435, 4.437, 5.878], [9.903, 0.354, 8.749], [6.376, 5.122, 13.616], [5.652, 0.36, 5.553], [0.051, 3.935, 6.274], [5.257, 4.513, 12.476], [9.838, 3.474, 7.669], [5.286, 2.919, 10.245], [8.956, 8.503, 7.687], [1.588, 10.49, 10.162], [1.788, 10.314, 11.762], [6.203, 2.335, 9.059], [4.578, 7.365, 8.068], [5.369, 8.294, 5.8], [9.338, 4.465, 5.32], [7.084, 8.289, 11.446], [8.583, 6.984, 5.409], [2.973, 9.179, 6.541], [1.791, 1.34, 12.354], [1.333, 9.26, 6.498], [5.412, 1.902, 7.715], [3.02, 3.609, 11.213], [9.041, 8.372, 6.065], [5.3, 0.668, 12.702], [1.845, 1.586, 6.396], [8.4, 8.859, 12.285], [5.596, 4.886, 7.441], [4.565, 4.121, 11.068], [6.195, 10.062, 9.379], [3.397, 1.702, 5.987], [9.831, 6.709, 11.911], [3.217, 5.222, 8.18], [0.969, 8.95, 8.055], [6.674, 5.241, 5.18], [6.564, 7.528, 23.394], [10.206, 8.07, 14.864], [0.02, 5.79, 23.767], [9.526, 5.8, 20.219], [7.874, 8.843, 18.484], [6.789, 0.051, 18.776], [2.462, 9.286, 23.815], [5.267, 9.277, 23.764], [2.781, 4.03, 21.991], [0.061, 4.041, 21.804], [4.312, 9.261, 20.165], [1.546, 0.351, 17.796], [2.463, 5.78, 23.808], [8.036, 0.531, 22.003], [6.562, 0.529, 23.391], [7.708, 9.282, 23.82], [10.323, 4.015, 19.613], [0.067, 0.532, 21.807], [9.43, 7.589, 18.029], [0.012, 2.293, 23.758], [2.786, 0.531, 21.999], [0.593, 9.279, 12.301], [5.317, 7.522, 21.806], [8.039, 7.535, 22.01], [2.724, 9.1, 17.815], [1.457, 7.62, 17.534], [6.163, 4.825, 18.025], [5.31, 4.027, 21.798], [2.456, 2.285, 23.809], [3.918, 0.846, 18.066], [5.138, 0.71, 19.691], [9.288, 0.21, 18.114], [5.084, 4.029, 19.537], [0.069, 7.547, 21.815], [8.708, 5.56, 15.958], [8.033, 4.037, 21.997], [3.901, 5.78, 22.281], [7.704, 2.282, 23.809], [9.151, 5.785, 22.294], [1.313, 4.034, 23.387], [7.447, 4.26, 16.654], [5.316, 0.524, 21.803], [1.454, 9.103, 19.648], [5.266, 5.773, 23.759], [10.218, 6.833, 16.241], [6.854, 8.312, 16.816], [0.246, 7.408, 19.521], [5.111, 7.437, 16.225], [5.262, 2.28, 23.756], [9.387, 9.138, 20.137], [1.134, 5.373, 18.813], [1.319, 7.535, 23.397], [1.313, 0.534, 23.392], [3.744, 8.85, 15.994], [3.902, 9.281, 22.286], [7.708, 5.778, 23.818], [9.146, 2.286, 22.284], [6.407, 2.435, 19.502], [0.018, 9.293, 23.778], [3.897, 2.281, 22.28], [4.045, 2.295, 20.281], [0.693, 3.86, 12.436], [6.756, 7.708, 19.59], [2.387, 4.989, 17.152], [7.485, 2.232, 16.631], [6.559, 4.03, 23.386], [0.251, 0.31, 19.519], [9.155, 9.286, 22.298], [2.787, 7.533, 22.002], [8.046, 1.789, 18.484], [9.343, 2.114, 20.148], [8.97, 3.709, 18.151], [10.376, 3.214, 14.929], [2.01, 2.966, 16.611], [1.096, 5.472, 15.749], [8.188, 9.839, 14.961], [4.694, 1.705, 15.273], [3.56, 3.656, 18.32], [6.58, 3.991, 14.746], [4.35, 7.768, 18.188], [3.917, 5.845, 16.282], [1.356, 5.811, 10.186], [4.359, 5.932, 20.147], [2.479, 2.019, 18.047], [2.335, 7.239, 13.945], [7.526, 2.124, 12.26], [5.055, 7.585, 19.845]]}, "structure_after_r2SCAN": {"cell_angstrom": [10.5, 10.5, 29.0], "elements": "O Si O O O O O O Si Si O O O Si O O O Si O O Si O O O Si Si O Si Si Si Si O O O O O O Si Si O Si O Si O O O O O Si Si O O O Si O O O Si O O Si O Si O O Si Si O O O O O Hf O O O Hf O O O O O O O O O Hf O Hf O O O O O O O Hf O O O O O Hf O Hf O O O Hf O Hf Hf Hf O O O Hf O Hf Hf O O O Hf Hf O Hf O Hf O O Hf O O O Hf O Hf Hf Hf O Hf O O Rb O O Rb Rb O O O O Rb O Ge Rb Rb Ge", "tags": "110000110001111101010001101100011000100010010101110001001001010101101000212111222211222212122122111221111212222212121111211221222122111112122111111111111111111", "positions_angstrom": [[0.648, 2.438, 10.16], [0.813, 1.117, 9.249], [7.84, 9.416, 5.647], [8.157, 5.403, 7.437], [1.144, 0.239, 5.894], [3.814, 4.537, 5.635], [7.288, 9.04, 10.078], [6.944, 0.973, 9.577], [5.002, 1.686, 6.17], [2.759, 5.348, 6.597], [5.724, 2.92, 5.424], [3.23, 9.673, 12.119], [4.812, 9.97, 10.093], [4.829, 9.941, 11.764], [7.907, 4.65, 12.221], [6.335, 6.393, 13.731], [7.448, 3.324, 8.945], [8.618, 5.705, 11.233], [1.737, 1.59, 8.016], [5.685, 8.526, 12.079], [8.158, 5.497, 5.809], [0.932, 2.723, 5.696], [3.029, 6.828, 6.016], [9.154, 5.002, 9.842], [10.01, 8.265, 11.931], [9.995, 9.21, 8.7], [10.025, 8.58, 10.207], [1.513, 2.93, 11.508], [6.322, 9.556, 6.213], [4.019, 7.942, 6.632], [8.679, 4.283, 8.487], [4.851, 5.439, 10.055], [7.371, 6.708, 10.941], [1.177, 5.092, 6.496], [6.14, 9.698, 7.831], [0.122, 8.522, 5.651], [1.804, 1.952, 18.601], [4.744, 5.787, 8.494], [5.435, 4.437, 5.878], [9.903, 0.354, 8.749], [6.571, 4.897, 13.236], [5.652, 0.36, 5.553], [0.051, 3.935, 6.274], [5.242, 4.364, 12.366], [9.838, 3.474, 7.669], [5.204, 2.852, 10.129], [8.956, 8.503, 7.687], [1.694, 10.555, 10.109], [1.843, 10.415, 11.719], [6.227, 2.3, 9.042], [4.578, 7.365, 8.068], [5.369, 8.294, 5.8], [9.338, 4.465, 5.32], [7.159, 8.22, 11.474], [8.583, 6.984, 5.409], [2.973, 9.179, 6.541], [1.82, 1.463, 12.272], [1.333, 9.26, 6.498], [5.412, 1.902, 7.715], [2.974, 3.672, 11.071], [9.041, 8.372, 6.065], [5.558, 0.668, 12.398], [1.845, 1.586, 6.396], [8.463, 8.724, 12.35], [5.596, 4.886, 7.441], [4.55, 4.055, 10.959], [6.251, 10.025, 9.382], [3.397, 1.702, 5.987], [9.883, 6.598, 11.682], [3.217, 5.222, 8.18], [0.969, 8.95, 8.055], [6.674, 5.241, 5.18], [7.126, 7.112, 22.605], [10.527, 7.758, 13.719], [0.582, 5.374, 22.979], [10.081, 5.418, 19.407], [8.392, 8.454, 17.718], [7.359, -0.314, 18.026], [3.024, 8.87, 23.026], [5.829, 8.862, 22.975], [3.342, 3.615, 21.202], [0.623, 3.626, 21.015], [4.873, 8.872, 19.392], [2.037, 0.017, 17.023], [3.024, 5.364, 23.02], [8.598, 0.116, 21.214], [7.124, 0.113, 22.602], [8.27, 8.866, 23.032], [10.931, 3.638, 18.861], [0.629, 0.117, 21.018], [9.95, 7.242, 17.122], [0.574, 1.877, 22.969], [3.348, 0.115, 21.211], [0.592, 9.516, 12.254], [5.879, 7.107, 21.017], [8.601, 7.12, 21.221], [3.198, 8.778, 17.033], [1.908, 7.326, 16.603], [6.736, 4.565, 17.382], [5.872, 3.612, 21.009], [3.018, 1.869, 23.021], [4.418, 0.434, 17.32], [5.684, 0.308, 18.921], [9.843, -0.133, 17.345], [5.602, 3.633, 18.806], [0.631, 7.131, 21.026], [9.22, 5.268, 15.221], [8.595, 3.621, 21.209], [4.462, 5.364, 21.492], [8.265, 1.866, 23.02], [9.713, 5.37, 21.505], [1.875, 3.618, 22.599], [8.021, 3.97, 16.061], [5.878, 0.108, 21.014], [1.986, 8.693, 18.835], [5.827, 5.358, 22.971], [10.708, 6.586, 15.259], [7.376, 8.09, 16.048], [0.751, 7.012, 18.659], [5.626, 7.21, 15.555], [5.823, 1.865, 22.968], [9.928, 8.725, 19.321], [1.713, 5.052, 18.046], [1.88, 7.12, 22.609], [1.875, 0.119, 22.603], [4.253, 8.574, 15.247], [4.464, 8.865, 21.497], [8.27, 5.363, 23.03], [9.708, 1.87, 21.495], [6.922, 2.058, 18.698], [0.58, 8.878, 22.99], [4.459, 1.866, 21.491], [4.57, 1.885, 19.488], [0.662, 3.964, 12.276], [7.26, 7.288, 18.757], [2.902, 4.653, 16.364], [8.083, 1.936, 15.885], [7.12, 3.614, 22.597], [0.784, -0.073, 18.749], [9.717, 8.87, 21.509], [3.349, 7.118, 21.214], [8.591, 1.426, 17.762], [9.906, 1.724, 19.367], [9.57, 3.345, 17.41], [10.767, 2.753, 14.594], [2.523, 2.62, 15.865], [1.566, 5.154, 14.984], [9.176, 9.978, 14.721], [5.169, 1.608, 14.832], [4.124, 3.287, 17.508], [6.836, 3.809, 14.378], [4.79, 7.393, 17.458], [4.396, 5.571, 15.518], [1.315, 5.889, 9.994], [4.862, 5.533, 19.365], [3.027, 1.675, 17.305], [3.149, 6.768, 13.234], [8.002, 1.848, 12.139], [5.568, 7.18, 19.085]]}, "run_times": ["melt and quench of 2 cells with the learned potential PET-MAD, 64 runs (159 atoms): 2,054 to 6,371 s each on 4 vCPUs (AMD EPYC, Intel Xeon).", "r²SCAN relaxation, 125 runs (159 atoms): 105 to 773 s each on 16 vCPUs (AMD EPYC, Intel Xeon).", "HSE06 single point, 4 runs (159 atoms): 440 to 1,208 s each on 16 vCPUs (AMD EPYC, Intel Xeon)."]}